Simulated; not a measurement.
{"formula": "SrLaMnSnO6", "space_group": "P1", "property": "surface energy and band edges", "of": {"face": "(1 0 0)", "terminations": ["O, with O at 0.14 Å and O at 0.78 Å beneath it as cut", "2 O, with O at 0.87 Å beneath it as cut"]}, "method": {"name": "r²SCAN+U (U = 1.7 eV on Mn) on a slab", "program": "dft"}, "notes": ["The slab's two sides differ, so its energy and stress are their means, and any pair of numbers is in the order of the terminations.", "With a U, the d or f electrons at a face may have several states, and no other was sought.", "The slab is bare and stoichiometric. A learned potential (PET-OMat) chose its cut.", "The values leave out spin–orbit coupling.", "The remaining notes are on the crystal's structure and ground state.", "In our tests on oxides, the gap in r²SCAN with a U missed measured ones by 0.5 eV on average, and was about as often too wide as too narrow.", "r²SCAN+U can choose the wrong magnetic order, or give one to a crystal that really has none.", "With a U, an order of the d orbitals can distort a crystal far more than it really does."], "caution": "Some of these results are doubtful; see the notes after them.", "structure": {"cell": {"a": 5.713, "b": 5.761, "c": 7.825, "alpha": 89.38, "beta": 89.6, "gamma": 86.27}, "sites": [["Sr", "1a", 0, 0, 0], ["Sr", "1a", 0.4937, 0.5571, 0.5018], ["La", "1a", 0.007, 0.0736, 0.5006], ["La", "1a", 0.5118, 0.4932, 0.0029], ["Mn", "1a", 0.0031, 0.5335, 0.2507], ["Mn", "1a", 0.5003, 0.0294, 0.752], ["Sn", "1a", 0.5024, 0.0269, 0.2519], ["Sn", "1a", 0.9996, 0.536, 0.7509], ["O", "1a", 0.0853, 0.547, 0.0091], ["O", "1a", 0.1976, 0.8096, 0.7095], ["O", "1a", 0.2226, 0.8342, 0.2926], ["O", "1a", 0.2753, 0.3218, 0.289], ["O", "1a", 0.284, 0.2998, 0.7089], ["O", "1a", 0.4324, 0.0579, 0.9928], ["O", "1a", 0.5854, 0.0141, 0.5105], ["O", "1a", 0.7011, 0.7521, 0.7968], ["O", "1a", 0.7178, 0.7298, 0.2085], ["O", "1a", 0.7686, 0.2383, 0.2153], ["O", "1a", 0.7869, 0.2708, 0.7899], ["O", "1a", 0.9311, 0.5114, 0.4916]], "relaxed_in": "r²SCAN+U (U = 1.7 eV on Mn)", "starting_structure": "a calculated one from the Alexandria database", "slab": {"atoms": 120, "thickness_A": 17.1, "surface_cell": {"a": 7.82, "b": 11.52, "gamma": 89.4}}}, "values": {"mean_surface_energy_J_per_m2": null, "ionisation_energy_eV": null, "electron_affinity_eV": null}, "ground_state": {"method": "r²SCAN+U", "program": "dft", "energy_above_hull_meV_per_atom": 33, "magnetic_order": "ferromagnetic"}, "notes_on_the_results": {"notes": ["As cut, the slab has an electric field inside, from a polar cut or from charge that passes between its sides, and it wasn't relaxed. Another termination of this face needn't have one. Such a field tilts a slab's levels, and makes its energy depend on its thickness. So its figures are unreliable, and none is given as a value.", "The cut breaks 6.7 La–O (2.44 to 2.71 Å), 6.7 Sr–O (2.51 to 2.70 Å), 4.4 Mn–O (1.94 to 2.24 Å) and 4.4 Sn–O (2.03 to 2.08 Å) bonds per nm², besides 6.7 Sr–O (3.24 to 3.40 Å) contacts, for the two new faces together.", "The remaining notes are on the crystal's structure and ground state.", "The crystal's relaxation began in space group Pc with 20 atoms in the primitive cell, and didn't keep that symmetry.", "The gap depends on the magnetic order: on the k-points of the final runs in r²SCAN+U, an order with opposed spins at +3.6 meV per Mn has a gap about 0.6 eV wider than the given order's."], "on_the_method": {"known_error": "None applies, since it gives no value."}}, "run_times": {"this_property": ["The learned potential PET-OMat, first guess at the structure, which DFT may not use (40 atoms): 12 s on 4 vCPUs (AMD EPYC).", "The learned potential PET-OMat, screening and relaxations of candidate slabs, 8 runs: from 9 s (at most 96 atoms) to 7.8 min (at most 200 atoms, 7 faces) on 16 vCPUs (AMD EPYC), summing to 24 min.", "r²SCAN+U single point, 19 runs (spin-polarised): from 63 s (40 atoms, 72 k-points) to 25 min (200 atoms, 9 k-points, cell with vacuum) on 16 vCPUs (AMD EPYC), summing to 2.1 h.", "r²SCAN+U single point, 5 runs (spin-polarised, cell with vacuum): from 12 min (120 atoms, 35 k-points) to 36 min (200 atoms, 25 k-points) on 32 vCPUs (AMD EPYC), summing to 95 min.", "r²SCAN+U relaxation in a fixed cell, 3 runs (spin-polarised): from 3.1 min (80 atoms, 6 k-points, cell with vacuum, 7 steps) to 7.2 min (120 atoms, 6 k-points, cell with vacuum, 7 steps) on 16 vCPUs (AMD EPYC), summing to 14 min.", "r²SCAN+U single point with band energies, 3 runs (spin-polarised): from 15 s (20 atoms, 36 k-points, bands at 1 k-point) to 9.2 min (120 atoms, 12 k-points, bands at 17 k-points, cell with vacuum) on 16 vCPUs (AMD EPYC), summing to 9.9 min.", "HSE06 single point with band energies (20 atoms, 36 k-points, bands at 1 k-point, spin-polarised): 58 s on 16 vCPUs (AMD EPYC).", "Together these used 97 vCPU-hours.", "These runs were for 8 cuts of its faces together."]}}